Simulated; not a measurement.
{"formula": "Ba2Ag12Sb7", "space_group": "P-3", "property": "Mössbauer parameters", "of": {"nucleus": "121Sb"}, "method": {"name": "r²SCAN", "program": "dft", "known_error": "In our tests its isomer shifts missed 16 measured ones by 0.5 mm/s on average, and its quadrupole couplings missed 83 measured ones of various elements, three of them Sb's, by 10% in the median."}, "notes": ["The parameters are for atoms at rest. Velocities are for the γ ray of 37.13 keV. The coupling is eQVzz, for the ground level's tabulated quadrupole moment Q of −543 mb (Stone, IAEA, INDC(NDS)-0833, 2021). A site's number counts its element's sites in the structure's order.", "The isomer shift is against InSb, from the density at the nucleus by a straight line that is fitted to the measured shifts of 16 sites. In our tests that line put InSb itself at +0.47 mm/s, and not at zero. How well it ranks similar crystals hasn't been tested.", "Spin–orbit coupling is left out, which can move the gradients at and beside Sb. In our tests it moved some heavy elements' by next to nothing, and Bi's in Bi₂Se₃ by over half."], "values": {"sites": {"Sb1": {"isomer_shift_mm_per_s": -0.94, "quadrupole_coupling_mm_per_s": 3.48, "Vzz_1e21_V_per_m2": -7.93, "asymmetry": 0, "Vzz_axis": "along c"}, "Sb2": {"isomer_shift_mm_per_s": -0.07, "quadrupole_coupling_mm_per_s": -3.27, "Vzz_1e21_V_per_m2": 7.47, "asymmetry": 0.19, "Vzz_axis": "at right angles to c (towards a neighbouring Ag)"}}, "mean_isomer_shift_mm_per_s": -0.19}, "structure": {"cell": {"a": 10.971, "c": 4.812}, "sites": [["Ba", "2d", "1/3", "2/3", 0.2638], ["Ag", "6g", 0.0541, 0.4259, 0.6948], ["Ag", "6g", 0.1221, 0.2514, 0.3269], ["Sb", "1a", 0, 0, 0], ["Sb", "6g", 0.1051, 0.7007, 0.7991]], "relaxed_in": "r²SCAN", "starting_structure": "a calculated one from the Alexandria database"}, "ground_state": {"method": "r²SCAN", "program": "dft", "energy_above_hull_meV_per_atom": 60, "magnetic_order": "none"}, "notes_on_the_results": {"notes": ["By Löwdin's projections, Sb1's valence shell holds 1.81 s and 3.89 p electrons, of which the p orbital along the axis of Vzz holds 1.38 electrons, and the two across it 1.25 each on average; Sb2's valence shell holds 1.71 s and 3.93 p electrons, of which the p orbital along the axis of Vzz holds 1.26 electrons, and the two across it 1.33 each on average. These counts move charge from anions to cations, so they compare only between sites with like neighbours, and to about 0.03 electron. In our tests an imbalance of under 0.2 electron followed the gradient poorly. In a few test crystals an s electron was worth about −19 mm/s of shift, and a p electron +1."]}, "run_times": {"this_property": ["r²SCAN single point with electric field gradients, 2 runs (21 atoms): 45 s (250 k-points) and 65 s (396 k-points) on 16 vCPUs (Intel Xeon).", "r²SCAN single point (21 atoms, 250 k-points): 21 s on 16 vCPUs (AMD EPYC).", "Together these used 35 vCPU-minutes."]}}